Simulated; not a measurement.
{"material": "amorphous B₀.₇Sc₀.₃O₀.₉₁N₀.₃₉ on GaN", "family": "amorphous insulators on GaN and silicon carbide", "design": {"channel": "GaN", "host": "B", "guest": "Sc", "share": 0.3, "nitrogen": 0.3}, "what": "one periodic stack of amorphous B₀.₇Sc₀.₃O₀.₉₁N₀.₃₉ and GaN(0001), with two interfaces", "formula": "Ga120Sc18B42H18N146O60", "method": "Quenched from the melt with the learned potential PET-MAD, and partly relaxed in r²SCAN with the channel's inner planes held. The barriers use this stack's line-up, HSE06 edges for the channel, and dielectric-dependent PBE0 edges for the vibrating glass. The channel is two mirrored halves, whose backs are capped with hydrogen and face each other across a gap.", "check_against_measurements": {"summary": "Barriers for holes were compared with 18 photoemission values from three groups, mostly of simple oxides on GaN. A change of insulator within one group's values was 0.63 eV off, against 1.03 eV for predicting no change, but among the metal oxides alone it was hardly better than predicting no change. Barriers for electrons failed the same check (1.6 eV off, no better than no change), and oxynitrides, the interface's own dipole and the other properties are unchecked.", "properties": {"barrier for holes": {"bar": "missed, with an error in a change of 0.63 eV, where 0.5 was allowed and predicting no change gives 1.03", "least_change_taken_as_resolved": "0.65 eV"}}, "failed": {"barrier for electrons": "an error in a change of 1.63 eV, against a bar of 0.50 and 1.60 for predicting no change"}}, "known_limit": "Against 12 measured cases on GaN and SiC, ten of this method's conduction edges were within about 0.8 eV, as often high as low. MgO's was about 3 eV too low, and that of an oxide of Al and Ti 1.5 eV too high. So a change in the barrier for electrons between insulators was no better than predicting none.", "caveats": ["By our own rule, a cell is partly crystallised if its cations' strongest Bragg peak is over half a perfect crystal's. Glassy ones have 0.15 to 0.4 of it, and some lie between.", "The hybrid's gaps of these glasses can miss those of real films by about 2 eV either way. Silica's is 9.9 eV against a measured 8.9 (Afanas'ev and Stesmans, 2000), and MgO's barriers on GaN are 2.3 eV for holes and 0.1 for electrons, against a measured 1.2 and 2.8 (Supardan and colleagues, 2019)."], "quench_ps": 13.8, "partly_crystallised": false, "strongest_bragg_peak_of_the_cations": 0.107, "barriers_ev": {"electrons": 2.546, "holes": 0.477}, "r2scan_gap_at_one_k_point_ev": 1.509, "largest_force_left_ev_angstrom": 0.22, "structure_from_learned_potential": {"lattice_angstrom": [[9.567, 5.524, 0.0], [-9.567, 5.524, 0.0], [0.0, 0.0, 46.612]], "sites_fractional": [["Ga", 0.9968, 0.4947, 0.6021], ["Ga", 0.1704, 0.8346, 0.6028], ["Ga", 0.0048, 0.0027, 0.6008], ["Ga", 0.1684, 0.3398, 0.6029], ["Ga", 0.3326, 0.6648, 0.5956], ["Ga", 0.3299, 0.167, 0.6037], ["Ga", 0.5024, 0.5004, 0.6004], ["Ga", 0.6675, 0.8401, 0.604], ["Ga", 0.4987, 0.002, 0.6052], ["Ga", 0.6645, 0.3319, 0.6004], ["Ga", 0.8313, 0.6646, 0.6056], ["Ga", 0.8351, 0.1671, 0.5949], ["N", 0.1644, 0.6641, 0.5886], ["N", 0.3354, 0.0022, 0.5888], ["N", 0.1674, 0.1727, 0.5878], ["N", 0.3383, 0.5019, 0.5868], ["N", 0.499, 0.8354, 0.589], ["N", 0.4972, 0.3307, 0.5874], ["N", 0.6686, 0.6733, 0.5897], ["N", 0.8357, 0.9996, 0.5877], ["N", 0.6666, 0.1659, 0.588], ["N", 0.8339, 0.4998, 0.5883], ["N", 0.9994, 0.83, 0.59], ["N", 0.0011, 0.3327, 0.5867], ["Ga", 0.1651, 0.6666, 0.5457], ["Ga", 0.3341, 0.001, 0.5469], ["Ga", 0.1676, 0.168, 0.5464], ["Ga", 0.3341, 0.4988, 0.545], ["Ga", 0.5016, 0.8354, 0.5461], ["Ga", 0.4987, 0.3321, 0.5459], ["Ga", 0.6677, 0.668, 0.5471], ["Ga", 0.8339, 0.9985, 0.5454], ["Ga", 0.6651, 0.1667, 0.5455], ["Ga", 0.8334, 0.5005, 0.5465], ["Ga", 0.9993, 0.8317, 0.547], ["Ga", 0.0018, 0.3345, 0.5451], ["N", 0.0, 0.5, 0.5325], ["N", 0.1667, 0.8333, 0.5325], ["N", 0.0, 0.0, 0.5325], ["N", 0.1667, 0.3333, 0.5325], ["N", 0.3333, 0.6667, 0.5325], ["N", 0.3333, 0.1667, 0.5325], ["N", 0.5, 0.5, 0.5325], ["N", 0.6667, 0.8333, 0.5325], ["N", 0.5, 0.0, 0.5325], ["N", 0.6667, 0.3333, 0.5325], ["N", 0.8333, 0.6667, 0.5325], ["N", 0.8333, 0.1667, 0.5325], ["Ga", 0.0, 0.5, 0.4905], ["Ga", 0.1667, 0.8333, 0.4905], ["Ga", 0.0, 0.0, 0.4905], ["Ga", 0.1667, 0.3333, 0.4905], ["Ga", 0.3333, 0.6667, 0.4905], ["Ga", 0.3333, 0.1667, 0.4905], ["Ga", 0.5, 0.5, 0.4905], ["Ga", 0.6667, 0.8333, 0.4905], ["Ga", 0.5, 0.0, 0.4905], ["Ga", 0.6667, 0.3333, 0.4905], ["Ga", 0.8333, 0.6667, 0.4905], ["Ga", 0.8333, 0.1667, 0.4905], ["N", 0.1667, 0.6667, 0.4768], ["N", 0.3333, 1.0, 0.4768], ["N", 0.1667, 0.1667, 0.4768], ["N", 0.3333, 0.5, 0.4768], ["N", 0.5, 0.8333, 0.4768], ["N", 0.5, 0.3333, 0.4768], ["N", 0.6667, 0.6667, 0.4768], ["N", 0.8333, 1.0, 0.4768], ["N", 0.6667, 0.1667, 0.4768], ["N", 0.8333, 0.5, 0.4768], ["N", 0.0, 0.8333, 0.4768], ["N", 1.0, 0.3333, 0.4768], ["Ga", 0.1667, 0.6667, 0.4348], ["Ga", 0.3333, 1.0, 0.4348], ["Ga", 0.1667, 0.1667, 0.4348], ["Ga", 0.3333, 0.5, 0.4348], ["Ga", 0.5, 0.8333, 0.4348], ["Ga", 0.5, 0.3333, 0.4348], ["Ga", 0.6667, 0.6667, 0.4348], ["Ga", 0.8333, 1.0, 0.4348], ["Ga", 0.6667, 0.1667, 0.4348], ["Ga", 0.8333, 0.5, 0.4348], ["Ga", 0.0, 0.8333, 0.4348], ["Ga", 1.0, 0.3333, 0.4348], ["N", 0.0, 0.5, 0.4211], ["N", 0.1667, 0.8333, 0.4211], ["N", 0.0, 0.0, 0.4211], ["N", 0.1667, 0.3333, 0.4211], ["N", 0.3333, 0.6667, 0.4211], ["N", 0.3333, 0.1667, 0.4211], ["N", 0.5, 0.5, 0.4211], ["N", 0.6667, 0.8333, 0.4211], ["N", 0.5, 0.0, 0.4211], ["N", 0.6667, 0.3333, 0.4211], ["N", 0.8333, 0.6667, 0.4211], ["N", 0.8333, 0.1667, 0.4211], ["Ga", 0.0, 0.5, 0.3791], ["Ga", 0.1667, 0.8333, 0.3791], ["Ga", 0.0, 0.0, 0.3791], ["Ga", 0.1667, 0.3333, 0.3791], ["Ga", 0.3333, 0.6667, 0.3791], ["Ga", 0.3333, 0.1667, 0.3791], ["Ga", 0.5, 0.5, 0.3791], ["Ga", 0.6667, 0.8333, 0.3791], ["Ga", 0.5, 0.0, 0.3791], ["Ga", 0.6667, 0.3333, 0.3791], ["Ga", 0.8333, 0.6667, 0.3791], ["Ga", 0.8333, 0.1667, 0.3791], ["N", 0.1667, 0.6667, 0.3653], ["N", 0.3333, 1.0, 0.3653], ["N", 0.1667, 0.1667, 0.3653], ["N", 0.3333, 0.5, 0.3653], ["N", 0.5, 0.8333, 0.3653], ["N", 0.5, 0.3333, 0.3653], ["N", 0.6667, 0.6667, 0.3653], ["N", 0.8333, 1.0, 0.3653], ["N", 0.6667, 0.1667, 0.3653], ["N", 0.8333, 0.5, 0.3653], ["N", 0.0, 0.8333, 0.3653], ["N", 1.0, 0.3333, 0.3653], ["H", 0.3333, 1.0, 0.3435], ["H", 0.1667, 0.1667, 0.3435], ["H", 0.3333, 0.5, 0.3435], ["H", 0.5, 0.8333, 0.3435], ["H", 0.6667, 0.6667, 0.3435], ["H", 0.6667, 0.1667, 0.3435], ["H", 0.8333, 0.5, 0.3435], ["H", 0.0, 0.8333, 0.3435], ["H", 1.0, 0.3333, 0.3435], ["Ga", 0.9964, 0.501, 0.0034], ["Ga", 0.1691, 0.8372, 0.0017], ["Ga", 0.9994, 0.004, 0.9982], ["Ga", 0.1705, 0.3401, 0.0009], ["Ga", 0.3276, 0.669, 0.0014], ["Ga", 0.3367, 0.1677, 0.9994], ["Ga", 0.4938, 0.4992, 0.9999], ["Ga", 0.6653, 0.8323, 0.9982], ["Ga", 0.5013, 0.0013, 0.0012], ["Ga", 0.6712, 0.3424, 0.0002], ["Ga", 0.8363, 0.6774, 0.0019], ["Ga", 0.8379, 0.1655, 0.9993], ["N", 0.1621, 0.6684, 0.0153], ["N", 0.3361, 0.0027, 0.0142], ["N", 0.1687, 0.1699, 0.0121], ["N", 0.3322, 0.5056, 0.015], ["N", 0.4998, 0.8324, 0.0133], ["N", 0.5004, 0.334, 0.0134], ["N", 0.663, 0.666, 0.0138], ["N", 0.8311, 0.9981, 0.0137], ["N", 0.6715, 0.1712, 0.0121], ["N", 0.8337, 0.5085, 0.0148], ["N", 0.0055, 0.8424, 0.014], ["N", 0.0003, 0.3337, 0.0138], ["Ga", 0.1665, 0.6671, 0.0567], ["Ga", 0.3339, 0.0007, 0.0561], ["Ga", 0.1667, 0.1665, 0.0551], ["Ga", 0.3336, 0.5008, 0.0563], ["Ga", 0.5007, 0.8327, 0.0556], ["Ga", 0.5, 0.3335, 0.0555], ["Ga", 0.6656, 0.6666, 0.0556], ["Ga", 0.8329, 0.9992, 0.0554], ["Ga", 0.668, 0.1675, 0.0552], ["Ga", 0.8329, 0.5012, 0.0564], ["Ga", 0.0008, 0.835, 0.0559], ["Ga", 0.0, 0.3326, 0.056], ["N", 0.0, 0.5, 0.0695], ["N", 0.1667, 0.8333, 0.0695], ["N", 0.0, 0.0, 0.0695], ["N", 0.1667, 0.3333, 0.0695], ["N", 0.3333, 0.6667, 0.0695], ["N", 0.3333, 0.1667, 0.0695], ["N", 0.5, 0.5, 0.0695], ["N", 0.6667, 0.8333, 0.0695], ["N", 0.5, 0.0, 0.0695], ["N", 0.6667, 0.3333, 0.0695], ["N", 0.8333, 0.6667, 0.0695], ["N", 0.8333, 0.1667, 0.0695], ["Ga", 0.0, 0.5, 0.1114], ["Ga", 0.1667, 0.8333, 0.1114], ["Ga", 0.0, 0.0, 0.1114], ["Ga", 0.1667, 0.3333, 0.1114], ["Ga", 0.3333, 0.6667, 0.1114], ["Ga", 0.3333, 0.1667, 0.1114], ["Ga", 0.5, 0.5, 0.1114], ["Ga", 0.6667, 0.8333, 0.1114], ["Ga", 0.5, 0.0, 0.1114], ["Ga", 0.6667, 0.3333, 0.1114], ["Ga", 0.8333, 0.6667, 0.1114], ["Ga", 0.8333, 0.1667, 0.1114], ["N", 0.1667, 0.6667, 0.1252], ["N", 0.3333, 1.0, 0.1252], ["N", 0.1667, 0.1667, 0.1252], ["N", 0.3333, 0.5, 0.1252], ["N", 0.5, 0.8333, 0.1252], ["N", 0.5, 0.3333, 0.1252], ["N", 0.6667, 0.6667, 0.1252], ["N", 0.8333, 1.0, 0.1252], ["N", 0.6667, 0.1667, 0.1252], ["N", 0.8333, 0.5, 0.1252], ["N", 0.0, 0.8333, 0.1252], ["N", 1.0, 0.3333, 0.1252], ["Ga", 0.1667, 0.6667, 0.1672], ["Ga", 0.3333, 1.0, 0.1672], ["Ga", 0.1667, 0.1667, 0.1672], ["Ga", 0.3333, 0.5, 0.1672], ["Ga", 0.5, 0.8333, 0.1672], ["Ga", 0.5, 0.3333, 0.1672], ["Ga", 0.6667, 0.6667, 0.1672], ["Ga", 0.8333, 1.0, 0.1672], ["Ga", 0.6667, 0.1667, 0.1672], ["Ga", 0.8333, 0.5, 0.1672], ["Ga", 0.0, 0.8333, 0.1672], ["Ga", 1.0, 0.3333, 0.1672], ["N", 0.0, 0.5, 0.1809], ["N", 0.1667, 0.8333, 0.1809], ["N", 0.0, 0.0, 0.1809], ["N", 0.1667, 0.3333, 0.1809], ["N", 0.3333, 0.6667, 0.1809], ["N", 0.3333, 0.1667, 0.1809], ["N", 0.5, 0.5, 0.1809], ["N", 0.6667, 0.8333, 0.1809], ["N", 0.5, 0.0, 0.1809], ["N", 0.6667, 0.3333, 0.1809], ["N", 0.8333, 0.6667, 0.1809], ["N", 0.8333, 0.1667, 0.1809], ["Ga", 0.0, 0.5, 0.2229], ["Ga", 0.1667, 0.8333, 0.2229], ["Ga", 0.0, 0.0, 0.2229], ["Ga", 0.1667, 0.3333, 0.2229], ["Ga", 0.3333, 0.6667, 0.2229], ["Ga", 0.3333, 0.1667, 0.2229], ["Ga", 0.5, 0.5, 0.2229], ["Ga", 0.6667, 0.8333, 0.2229], ["Ga", 0.5, 0.0, 0.2229], ["Ga", 0.6667, 0.3333, 0.2229], ["Ga", 0.8333, 0.6667, 0.2229], ["Ga", 0.8333, 0.1667, 0.2229], ["N", 0.1667, 0.6667, 0.2366], ["N", 0.3333, 1.0, 0.2366], ["N", 0.1667, 0.1667, 0.2366], ["N", 0.3333, 0.5, 0.2366], ["N", 0.5, 0.8333, 0.2366], ["N", 0.5, 0.3333, 0.2366], ["N", 0.6667, 0.6667, 0.2366], ["N", 0.8333, 1.0, 0.2366], ["N", 0.6667, 0.1667, 0.2366], ["N", 0.8333, 0.5, 0.2366], ["N", 0.0, 0.8333, 0.2366], ["N", 1.0, 0.3333, 0.2366], ["H", 0.3333, 1.0, 0.2585], ["H", 0.1667, 0.1667, 0.2585], ["H", 0.3333, 0.5, 0.2585], ["H", 0.5, 0.8333, 0.2585], ["H", 0.6667, 0.6667, 0.2585], ["H", 0.6667, 0.1667, 0.2585], ["H", 0.8333, 0.5, 0.2585], ["H", 0.0, 0.8333, 0.2585], ["H", 1.0, 0.3333, 0.2585], ["B", 0.903, 0.7561, 0.9077], ["N", 0.3672, 0.6942, 0.8841], ["O", 0.9772, 0.1546, 0.9171], ["O", 0.7881, 0.136, 0.6607], ["Sc", 0.3961, 0.0496, 0.6698], ["B", 0.1536, 0.106, 0.6532], ["O", 0.8372, 0.8243, 0.9187], ["N", 0.3106, 0.4981, 0.9192], ["B", 0.3577, 0.6473, 0.7731], ["O", 0.0934, 0.5957, 0.8569], ["B", 0.0734, 0.1651, 0.7298], ["O", 0.8064, 0.6111, 0.9078], ["B", 0.8472, 0.4351, 0.9482], ["O", 0.621, 0.9528, 0.9225], ["O", 0.7633, 0.5294, 0.8192], ["O", 0.5825, 0.8308, 0.8525], ["Sc", 0.3147, 0.8354, 0.7353], ["O", 0.9606, 0.1549, 0.7178], ["O", 0.6305, 0.0483, 0.8319], ["N", 0.6944, 0.8257, 0.9572], ["B", 0.1044, 0.4471, 0.6536], ["Sc", 0.176, 0.985, 0.928], ["B", 0.3557, 0.1418, 0.8156], ["B", 0.6152, 0.2784, 0.9394], ["Sc", 0.8361, 0.2267, 0.9069], ["O", 0.6889, 0.912, 0.6409], ["Sc", 0.1862, 0.2913, 0.8944], ["N", 0.9751, 0.9959, 0.9569], ["O", 0.971, 0.484, 0.9632], ["O", 0.5471, 0.7068, 0.9174], ["O", 0.3482, 0.1421, 0.9597], ["O", 0.2693, 0.6669, 0.9627], ["O", 0.1751, 0.902, 0.7439], ["N", 0.7616, 0.4536, 0.8686], ["O", 0.5176, 0.474, 0.6409], ["B", 0.1857, 0.5644, 0.7043], ["O", 0.7115, 0.1907, 0.7165], ["O", 0.3263, 0.1488, 0.7524], ["B", 0.9755, 0.706, 0.7814], ["O", 0.2471, 0.5233, 0.7254], ["Sc", 0.4812, 0.5724, 0.8503], ["O", 0.5158, 0.2936, 0.9251], ["N", 0.1959, 0.4049, 0.6408], ["N", 0.3588, 0.5254, 0.7763], ["N", 0.0442, 0.3788, 0.887], ["Sc", 0.2291, 0.7103, 0.815], ["B", 0.6423, 0.7446, 0.7664], ["N", 0.4647, 0.4927, 0.9599], ["N", 0.2073, 0.0681, 0.8091], ["Sc", 0.7269, 0.2878, 0.6769], ["Sc", 0.9161, 0.0634, 0.6779], ["B", 0.127, 0.9352, 0.8239], ["O", 0.1802, 0.2939, 0.7415], ["O", 0.2102, 0.843, 0.6414], ["N", 0.709, 0.3804, 0.9599], ["O", 0.327, 0.9765, 0.8986], ["O", 0.1138, 0.493, 0.8038], ["B", 0.4767, 0.5504, 0.7942], ["O", 0.7581, 0.396, 0.7787], ["Sc", 0.1445, 0.354, 0.7823], ["Sc", 0.3251, 0.3524, 0.6645], ["N", 0.9936, 0.7234, 0.6734], ["B", 0.7301, 0.3179, 0.8572], ["N", 0.6134, 0.6785, 0.7916], ["N", 0.8509, 0.8738, 0.6986], ["O", 0.2024, 0.6927, 0.7074], ["Sc", 0.0164, 0.8392, 0.7092], ["O", 0.4539, 0.1623, 0.7949], ["B", 0.3339, 0.4585, 0.948], ["B", 0.6189, 0.8331, 0.9327], ["B", 0.3255, 0.256, 0.8541], ["O", 0.6353, 0.1651, 0.9317], ["O", 0.0229, 0.0193, 0.6405], ["B", 0.7606, 0.8415, 0.7194], ["O", 0.3689, 0.6585, 0.8336], ["N", 0.7895, 0.9607, 0.8218], ["O", 0.0128, 0.948, 0.8343], ["B", 0.6669, 0.0209, 0.6489], ["Sc", 0.2156, 0.7819, 0.883], ["N", 0.258, 0.1875, 0.9171], ["B", 0.665, 0.942, 0.8348], ["B", 0.2686, 0.4115, 0.723], ["N", 0.675, 0.8051, 0.7416], ["O", 0.0382, 0.8195, 0.9001], ["O", 0.1926, 0.9353, 0.6851], ["O", 0.1353, 0.1659, 0.6777], ["Sc", 0.652, 0.614, 0.9399], ["O", 0.4956, 0.9687, 0.9624], ["N", 0.347, 0.7605, 0.7744], ["O", 0.3576, 0.406, 0.705], ["Sc", 0.4697, 0.0693, 0.8669], ["B", 0.8467, 0.8529, 0.9503], ["B", 0.2023, 0.0367, 0.7455], ["O", 0.0906, 0.0497, 0.7353], ["O", 0.9179, 0.7806, 0.783], ["B", 0.644, 0.473, 0.6433], ["B", 0.1054, 0.1003, 0.8252], ["B", 0.1265, 0.8238, 0.6649], ["O", 0.004, 0.4054, 0.7606], ["O", 0.877, 0.1644, 0.9593], ["B", 0.3746, 0.2191, 0.9342], ["N", 0.7304, 0.2974, 0.8269], ["O", 0.3752, 0.3788, 0.8697], ["B", 0.8761, 0.0903, 0.8071], ["B", 0.866, 0.5999, 0.6667], ["O", 0.843, 0.7237, 0.9628], ["O", 0.8162, 0.4863, 0.6848], ["N", 0.8157, 0.1686, 0.7948], ["O", 0.1782, 0.1998, 0.849], ["B", 0.559, 0.1357, 0.7178], ["N", 0.2959, 0.1587, 0.6439], ["Sc", 0.8064, 0.7847, 0.8187], ["O", 0.1465, 0.8292, 0.8299], ["N", 0.8565, 0.4229, 0.9172], ["O", 0.5485, 0.1649, 0.7499], ["B", 0.0738, 0.4872, 0.8704], ["O", 0.6387, 0.3436, 0.6405], ["N", 0.7767, 0.5995, 0.6435], ["O", 0.1161, 0.4709, 0.683], ["N", 0.0417, 0.6365, 0.7808], ["O", 0.9999, 0.4603, 0.6403], ["O", 0.1981, 0.3835, 0.9613], ["N", 0.543, 0.0308, 0.6445], ["O", 0.0274, 0.1523, 0.8066], ["B", 0.7418, 0.5418, 0.8481], ["B", 0.042, 0.5091, 0.7808], ["O", 0.5315, 0.2122, 0.6949], ["B", 0.4018, 0.6334, 0.9061], ["O", 0.4553, 0.4616, 0.8161], ["B", 0.427, 0.7686, 0.8563], ["B", 0.7233, 0.169, 0.8164], ["B", 0.2121, 0.7382, 0.9495], ["Sc", 0.7886, 0.2604, 0.7568], ["Sc", 0.1209, 0.4886, 0.9322], ["B", 0.5787, 0.0264, 0.9403], ["B", 0.4423, 0.1579, 0.7656], ["B", 0.7518, 0.4077, 0.8069], ["O", 0.1629, 0.6853, 0.9225], ["O", 0.7058, 0.6422, 0.8533], ["O", 0.3757, 0.8663, 0.8509], ["N", 0.4023, 0.1895, 0.8448], ["O", 0.1857, 0.8369, 0.9609], ["O", 0.6946, 0.2082, 0.876], ["B", 0.9468, 0.1054, 0.9451], ["O", 0.4597, 0.9893, 0.7119], ["B", 0.8106, 0.4923, 0.8978]]}, "structure_after_r2scan": {"lattice_angstrom": [[9.567, 5.524, 0.0], [-9.567, 5.524, 0.0], [0.0, 0.0, 46.612]], "sites_fractional": [["Ga", 0.9957, 0.4916, 0.6022], ["Ga", 0.169, 0.832, 0.6028], ["Ga", 0.0026, 0.0002, 0.6007], ["Ga", 0.1664, 0.3375, 0.6028], ["Ga", 0.3315, 0.6622, 0.5966], ["Ga", 0.3291, 0.1652, 0.6037], ["Ga", 0.5002, 0.4975, 0.6004], ["Ga", 0.6671, 0.8357, 0.6037], ["Ga", 0.4985, 0.0011, 0.6042], ["Ga", 0.6637, 0.3298, 0.6], ["Ga", 0.8302, 0.6622, 0.6052], ["Ga", 0.8344, 0.1668, 0.6031], ["N", 0.1637, 0.6617, 0.5886], ["N", 0.3337, 0.9997, 0.5887], ["N", 0.1663, 0.1701, 0.5878], ["N", 0.3373, 0.4999, 0.5868], ["N", 0.4984, 0.8326, 0.589], ["N", 0.4962, 0.3291, 0.5872], ["N", 0.667, 0.6696, 0.5894], ["N", 0.8341, 0.0, 0.5888], ["N", 0.6684, 0.1653, 0.5883], ["N", 0.8335, 0.4983, 0.5881], ["N", 0.9986, 0.828, 0.5898], ["N", 0.9971, 0.3276, 0.5875], ["Ga", 0.1649, 0.666, 0.546], ["Ga", 0.3341, 0.0009, 0.547], ["Ga", 0.1674, 0.1678, 0.5465], ["Ga", 0.3339, 0.4987, 0.5452], ["Ga", 0.5012, 0.8348, 0.5464], ["Ga", 0.4987, 0.3318, 0.546], ["Ga", 0.6675, 0.6678, 0.547], ["Ga", 0.8338, 0.0008, 0.5467], ["Ga", 0.6675, 0.1667, 0.5465], ["Ga", 0.8336, 0.5002, 0.5466], ["Ga", 0.9992, 0.8317, 0.5471], ["Ga", 0.9992, 0.3318, 0.5462], ["N", 0.0, 0.5, 0.5325], ["N", 0.1667, 0.8333, 0.5325], ["N", 0.0, 0.0, 0.5325], ["N", 0.1667, 0.3333, 0.5325], ["N", 0.3333, 0.6667, 0.5325], ["N", 0.3333, 0.1667, 0.5325], ["N", 0.5, 0.5, 0.5325], ["N", 0.6667, 0.8333, 0.5325], ["N", 0.5, 0.0, 0.5325], ["N", 0.6667, 0.3333, 0.5325], ["N", 0.8333, 0.6667, 0.5325], ["N", 0.8333, 0.1667, 0.5325], ["Ga", 0.0, 0.5, 0.4905], ["Ga", 0.1667, 0.8333, 0.4905], ["Ga", 0.0, 0.0, 0.4905], ["Ga", 0.1667, 0.3333, 0.4905], ["Ga", 0.3333, 0.6667, 0.4905], ["Ga", 0.3333, 0.1667, 0.4905], ["Ga", 0.5, 0.5, 0.4905], ["Ga", 0.6667, 0.8333, 0.4905], ["Ga", 0.5, 0.0, 0.4905], ["Ga", 0.6667, 0.3333, 0.4905], ["Ga", 0.8333, 0.6667, 0.4905], ["Ga", 0.8333, 0.1667, 0.4905], ["N", 0.1667, 0.6667, 0.4768], ["N", 0.3333, 1.0, 0.4768], ["N", 0.1667, 0.1667, 0.4768], ["N", 0.3333, 0.5, 0.4768], ["N", 0.5, 0.8333, 0.4768], ["N", 0.5, 0.3333, 0.4768], ["N", 0.6667, 0.6667, 0.4768], ["N", 0.8333, 1.0, 0.4768], ["N", 0.6667, 0.1667, 0.4768], ["N", 0.8333, 0.5, 0.4768], ["N", 0.0, 0.8333, 0.4768], ["N", 1.0, 0.3333, 0.4768], ["Ga", 0.1667, 0.6667, 0.4348], ["Ga", 0.3333, 1.0, 0.4348], ["Ga", 0.1667, 0.1667, 0.4348], ["Ga", 0.3333, 0.5, 0.4348], ["Ga", 0.5, 0.8333, 0.4348], ["Ga", 0.5, 0.3333, 0.4348], ["Ga", 0.6667, 0.6667, 0.4348], ["Ga", 0.8333, 1.0, 0.4348], ["Ga", 0.6667, 0.1667, 0.4348], ["Ga", 0.8333, 0.5, 0.4348], ["Ga", 0.0, 0.8333, 0.4348], ["Ga", 1.0, 0.3333, 0.4348], ["N", 0.0, 0.5, 0.4211], ["N", 0.1667, 0.8333, 0.4211], ["N", 0.0, 0.0, 0.4211], ["N", 0.1667, 0.3333, 0.4211], ["N", 0.3333, 0.6667, 0.4211], ["N", 0.3333, 0.1667, 0.4211], ["N", 0.5, 0.5, 0.4211], ["N", 0.6667, 0.8333, 0.4211], ["N", 0.5, 0.0, 0.4211], ["N", 0.6667, 0.3333, 0.4211], ["N", 0.8333, 0.6667, 0.4211], ["N", 0.8333, 0.1667, 0.4211], ["Ga", 0.0, 0.5, 0.3791], ["Ga", 0.1667, 0.8333, 0.3791], ["Ga", 0.0, 0.0, 0.3791], ["Ga", 0.1667, 0.3333, 0.3791], ["Ga", 0.3333, 0.6667, 0.3791], ["Ga", 0.3333, 0.1667, 0.3791], ["Ga", 0.5, 0.5, 0.3791], ["Ga", 0.6667, 0.8333, 0.3791], ["Ga", 0.5, 0.0, 0.3791], ["Ga", 0.6667, 0.3333, 0.3791], ["Ga", 0.8333, 0.6667, 0.3791], ["Ga", 0.8333, 0.1667, 0.3791], ["N", 0.1667, 0.6667, 0.3653], ["N", 0.3333, 1.0, 0.3653], ["N", 0.1667, 0.1667, 0.3653], ["N", 0.3333, 0.5, 0.3653], ["N", 0.5, 0.8333, 0.3653], ["N", 0.5, 0.3333, 0.3653], ["N", 0.6667, 0.6667, 0.3653], ["N", 0.8333, 1.0, 0.3653], ["N", 0.6667, 0.1667, 0.3653], ["N", 0.8333, 0.5, 0.3653], ["N", 0.0, 0.8333, 0.3653], ["N", 1.0, 0.3333, 0.3653], ["H", 0.3333, 1.0, 0.3435], ["H", 0.1667, 0.1667, 0.3435], ["H", 0.3333, 0.5, 0.3435], ["H", 0.5, 0.8333, 0.3435], ["H", 0.6667, 0.6667, 0.3435], ["H", 0.6667, 0.1667, 0.3435], ["H", 0.8333, 0.5, 0.3435], ["H", 0.0, 0.8333, 0.3435], ["H", 1.0, 0.3333, 0.3435], ["Ga", 0.9967, 0.4998, 0.0025], ["Ga", 0.1692, 0.836, 0.0013], ["Ga", 0.9991, 0.0021, 0.9976], ["Ga", 0.1709, 0.3397, 0.0], ["Ga", 0.3282, 0.6684, 0.0012], ["Ga", 0.3364, 0.1665, 0.9991], ["Ga", 0.4936, 0.4986, 0.9996], ["Ga", 0.6656, 0.8312, 0.9976], ["Ga", 0.5014, 0.0005, 0.0008], ["Ga", 0.6717, 0.3421, 0.9996], ["Ga", 0.8359, 0.6754, 0.0014], ["Ga", 0.8391, 0.1648, 0.9986], ["N", 0.1619, 0.6672, 0.0152], ["N", 0.3361, 0.0017, 0.0141], ["N", 0.1685, 0.1692, 0.0119], ["N", 0.3318, 0.5047, 0.0149], ["N", 0.5004, 0.832, 0.0133], ["N", 0.5006, 0.3332, 0.0133], ["N", 0.6634, 0.6654, 0.0138], ["N", 0.8314, 0.9975, 0.0135], ["N", 0.6723, 0.1707, 0.0118], ["N", 0.8345, 0.5074, 0.0147], ["N", 0.0054, 0.841, 0.0138], ["N", 0.0009, 0.3331, 0.0136], ["Ga", 0.1662, 0.6669, 0.0565], ["Ga", 0.3339, 0.0006, 0.0559], ["Ga", 0.1666, 0.1665, 0.0547], ["Ga", 0.3334, 0.5007, 0.0561], ["Ga", 0.5009, 0.8327, 0.0554], ["Ga", 0.4999, 0.3333, 0.0552], ["Ga", 0.6656, 0.6666, 0.0553], ["Ga", 0.8329, 0.9992, 0.0551], ["Ga", 0.6681, 0.1674, 0.0549], ["Ga", 0.8331, 0.5012, 0.0562], ["Ga", 0.0008, 0.8349, 0.0556], ["Ga", 0.0002, 0.3325, 0.0556], ["N", 0.0, 0.5, 0.0695], ["N", 0.1667, 0.8333, 0.0695], ["N", 0.0, 0.0, 0.0695], ["N", 0.1667, 0.3333, 0.0695], ["N", 0.3333, 0.6667, 0.0695], ["N", 0.3333, 0.1667, 0.0695], ["N", 0.5, 0.5, 0.0695], ["N", 0.6667, 0.8333, 0.0695], ["N", 0.5, 0.0, 0.0695], ["N", 0.6667, 0.3333, 0.0695], ["N", 0.8333, 0.6667, 0.0695], ["N", 0.8333, 0.1667, 0.0695], ["Ga", 0.0, 0.5, 0.1114], ["Ga", 0.1667, 0.8333, 0.1114], ["Ga", 0.0, 0.0, 0.1114], ["Ga", 0.1667, 0.3333, 0.1114], ["Ga", 0.3333, 0.6667, 0.1114], ["Ga", 0.3333, 0.1667, 0.1114], ["Ga", 0.5, 0.5, 0.1114], ["Ga", 0.6667, 0.8333, 0.1114], ["Ga", 0.5, 0.0, 0.1114], ["Ga", 0.6667, 0.3333, 0.1114], ["Ga", 0.8333, 0.6667, 0.1114], ["Ga", 0.8333, 0.1667, 0.1114], ["N", 0.1667, 0.6667, 0.1252], ["N", 0.3333, 1.0, 0.1252], ["N", 0.1667, 0.1667, 0.1252], ["N", 0.3333, 0.5, 0.1252], ["N", 0.5, 0.8333, 0.1252], ["N", 0.5, 0.3333, 0.1252], ["N", 0.6667, 0.6667, 0.1252], ["N", 0.8333, 1.0, 0.1252], ["N", 0.6667, 0.1667, 0.1252], ["N", 0.8333, 0.5, 0.1252], ["N", 0.0, 0.8333, 0.1252], ["N", 1.0, 0.3333, 0.1252], ["Ga", 0.1667, 0.6667, 0.1672], ["Ga", 0.3333, 1.0, 0.1672], ["Ga", 0.1667, 0.1667, 0.1672], ["Ga", 0.3333, 0.5, 0.1672], ["Ga", 0.5, 0.8333, 0.1672], ["Ga", 0.5, 0.3333, 0.1672], ["Ga", 0.6667, 0.6667, 0.1672], ["Ga", 0.8333, 1.0, 0.1672], ["Ga", 0.6667, 0.1667, 0.1672], ["Ga", 0.8333, 0.5, 0.1672], ["Ga", 0.0, 0.8333, 0.1672], ["Ga", 1.0, 0.3333, 0.1672], ["N", 0.0, 0.5, 0.1809], ["N", 0.1667, 0.8333, 0.1809], ["N", 0.0, 0.0, 0.1809], ["N", 0.1667, 0.3333, 0.1809], ["N", 0.3333, 0.6667, 0.1809], ["N", 0.3333, 0.1667, 0.1809], ["N", 0.5, 0.5, 0.1809], ["N", 0.6667, 0.8333, 0.1809], ["N", 0.5, 0.0, 0.1809], ["N", 0.6667, 0.3333, 0.1809], ["N", 0.8333, 0.6667, 0.1809], ["N", 0.8333, 0.1667, 0.1809], ["Ga", 0.0, 0.5, 0.2229], ["Ga", 0.1667, 0.8333, 0.2229], ["Ga", 0.0, 0.0, 0.2229], ["Ga", 0.1667, 0.3333, 0.2229], ["Ga", 0.3333, 0.6667, 0.2229], ["Ga", 0.3333, 0.1667, 0.2229], ["Ga", 0.5, 0.5, 0.2229], ["Ga", 0.6667, 0.8333, 0.2229], ["Ga", 0.5, 0.0, 0.2229], ["Ga", 0.6667, 0.3333, 0.2229], ["Ga", 0.8333, 0.6667, 0.2229], ["Ga", 0.8333, 0.1667, 0.2229], ["N", 0.1667, 0.6667, 0.2366], ["N", 0.3333, 1.0, 0.2366], ["N", 0.1667, 0.1667, 0.2366], ["N", 0.3333, 0.5, 0.2366], ["N", 0.5, 0.8333, 0.2366], ["N", 0.5, 0.3333, 0.2366], ["N", 0.6667, 0.6667, 0.2366], ["N", 0.8333, 1.0, 0.2366], ["N", 0.6667, 0.1667, 0.2366], ["N", 0.8333, 0.5, 0.2366], ["N", 0.0, 0.8333, 0.2366], ["N", 1.0, 0.3333, 0.2366], ["H", 0.3333, 1.0, 0.2585], ["H", 0.1667, 0.1667, 0.2585], ["H", 0.3333, 0.5, 0.2585], ["H", 0.5, 0.8333, 0.2585], ["H", 0.6667, 0.6667, 0.2585], ["H", 0.6667, 0.1667, 0.2585], ["H", 0.8333, 0.5, 0.2585], ["H", 0.0, 0.8333, 0.2585], ["H", 1.0, 0.3333, 0.2585], ["B", 0.8989, 0.7462, 0.9069], ["N", 0.3645, 0.6892, 0.8839], ["O", 0.9697, 0.1397, 0.916], ["O", 0.8013, 0.1398, 0.6466], ["Sc", 0.391, 0.0367, 0.6693], ["B", 0.1534, 0.0993, 0.6531], ["O", 0.8329, 0.8141, 0.9184], ["N", 0.3118, 0.4911, 0.9183], ["B", 0.3476, 0.6283, 0.7706], ["O", 0.0849, 0.5851, 0.8567], ["B", 0.0674, 0.1531, 0.7285], ["O", 0.801, 0.6018, 0.9062], ["B", 0.847, 0.4323, 0.9474], ["O", 0.6195, 0.95, 0.9224], ["O", 0.7708, 0.5165, 0.8176], ["O", 0.5688, 0.8048, 0.8492], ["Sc", 0.3115, 0.8227, 0.733], ["O", 0.9542, 0.1398, 0.7157], ["O", 0.6257, 0.0297, 0.8316], ["N", 0.6932, 0.8215, 0.9568], ["B", 0.0976, 0.4383, 0.6536], ["Sc", 0.1746, 0.975, 0.9268], ["B", 0.348, 0.125, 0.8117], ["B", 0.6141, 0.2767, 0.9393], ["Sc", 0.8321, 0.2166, 0.9062], ["O", 0.6777, 0.8951, 0.6419], ["Sc", 0.1829, 0.2788, 0.8926], ["N", 0.973, 0.9885, 0.9565], ["O", 0.971, 0.4784, 0.9625], ["O", 0.5455, 0.7031, 0.9172], ["O", 0.3411, 0.136, 0.9598], ["O", 0.2734, 0.6648, 0.9629], ["O", 0.1811, 0.8998, 0.7424], ["N", 0.7575, 0.44, 0.8676], ["O", 0.5142, 0.4705, 0.6407], ["B", 0.1823, 0.5541, 0.7029], ["O", 0.7086, 0.1713, 0.7118], ["O", 0.332, 0.1465, 0.7487], ["B", 0.9589, 0.685, 0.771], ["O", 0.2334, 0.511, 0.7254], ["Sc", 0.4751, 0.5505, 0.8468], ["O", 0.5112, 0.2886, 0.9259], ["N", 0.1938, 0.4023, 0.6407], ["N", 0.3411, 0.5038, 0.7755], ["N", 0.0422, 0.3699, 0.8871], ["Sc", 0.2307, 0.697, 0.8118], ["B", 0.6294, 0.7185, 0.7627], ["N", 0.4645, 0.4915, 0.9599], ["N", 0.2017, 0.0614, 0.8037], ["Sc", 0.7257, 0.2853, 0.6746], ["Sc", 0.914, 0.051, 0.6763], ["B", 0.1195, 0.9183, 0.8142], ["O", 0.1682, 0.2808, 0.7411], ["O", 0.2061, 0.8358, 0.6413], ["N", 0.7093, 0.3804, 0.9595], ["O", 0.3287, 0.9667, 0.8958], ["O", 0.0886, 0.4945, 0.797], ["B", 0.4634, 0.5255, 0.7914], ["O", 0.7532, 0.3724, 0.7779], ["Sc", 0.1218, 0.3408, 0.7812], ["Sc", 0.3211, 0.3475, 0.6649], ["N", 0.991, 0.7125, 0.6738], ["B", 0.7255, 0.3033, 0.8566], ["N", 0.6004, 0.6518, 0.7879], ["N", 0.8511, 0.8633, 0.6971], ["O", 0.2174, 0.6891, 0.7022], ["Sc", 0.0142, 0.8274, 0.7099], ["O", 0.4468, 0.1358, 0.7917], ["B", 0.334, 0.4542, 0.9472], ["B", 0.6176, 0.8297, 0.9322], ["B", 0.3124, 0.2325, 0.851], ["O", 0.6346, 0.1632, 0.9323], ["O", 0.0221, 0.0113, 0.6403], ["B", 0.7543, 0.8232, 0.717], ["O", 0.3516, 0.6279, 0.8335], ["N", 0.7778, 0.9364, 0.8188], ["O", 0.0068, 0.9247, 0.8277], ["B", 0.6632, 0.0114, 0.6451], ["Sc", 0.2192, 0.7681, 0.8829], ["N", 0.254, 0.1768, 0.9164], ["B", 0.655, 0.9185, 0.8324], ["B", 0.257, 0.4003, 0.7234], ["N", 0.6619, 0.7845, 0.7382], ["O", 0.0342, 0.8095, 0.8997], ["O", 0.1871, 0.927, 0.685], ["O", 0.1332, 0.1586, 0.6774], ["Sc", 0.6504, 0.608, 0.9388], ["O", 0.4939, 0.9653, 0.9622], ["N", 0.3431, 0.7451, 0.7717], ["O", 0.3478, 0.3979, 0.7054], ["Sc", 0.4643, 0.0511, 0.8626], ["B", 0.8448, 0.8456, 0.9497], ["B", 0.2056, 0.0335, 0.7435], ["O", 0.0899, 0.0412, 0.7337], ["O", 0.9035, 0.7598, 0.7767], ["B", 0.6415, 0.471, 0.6431], ["B", 0.0965, 0.0812, 0.8213], ["B", 0.1221, 0.8148, 0.665], ["O", 0.9887, 0.3784, 0.7552], ["O", 0.8804, 0.1616, 0.959], ["B", 0.37, 0.2123, 0.934], ["N", 0.7237, 0.2796, 0.8264], ["O", 0.3633, 0.3568, 0.8668], ["B", 0.8645, 0.0687, 0.805], ["B", 0.8611, 0.5948, 0.6666], ["O", 0.84, 0.7162, 0.9625], ["O", 0.803, 0.4787, 0.6842], ["N", 0.8075, 0.1519, 0.7939], ["O", 0.1656, 0.1751, 0.8465], ["B", 0.5578, 0.1232, 0.7145], ["N", 0.295, 0.1539, 0.6436], ["Sc", 0.7998, 0.7614, 0.814], ["O", 0.138, 0.8095, 0.8153], ["N", 0.8541, 0.4172, 0.9166], ["O", 0.5492, 0.1521, 0.7466], ["B", 0.0658, 0.4763, 0.87], ["O", 0.6359, 0.3415, 0.6397], ["N", 0.7746, 0.5974, 0.643], ["O", 0.1036, 0.454, 0.6832], ["N", 0.0195, 0.6169, 0.7623], ["O", 0.9924, 0.4521, 0.6404], ["O", 0.1976, 0.3801, 0.9605], ["N", 0.5421, 0.0249, 0.6439], ["O", 0.0151, 0.1342, 0.8044], ["B", 0.7415, 0.5274, 0.8461], ["B", 0.0239, 0.4979, 0.771], ["O", 0.53, 0.2038, 0.6927], ["B", 0.4015, 0.6277, 0.9054], ["O", 0.4458, 0.4371, 0.8134], ["B", 0.4151, 0.7462, 0.8545], ["B", 0.7165, 0.1516, 0.8159], ["B", 0.213, 0.7327, 0.9498], ["Sc", 0.7775, 0.2367, 0.7547], ["Sc", 0.1199, 0.4817, 0.9309], ["B", 0.5764, 0.0237, 0.9399], ["B", 0.4421, 0.1453, 0.7624], ["B", 0.751, 0.3899, 0.8059], ["O", 0.1638, 0.6791, 0.9229], ["O", 0.6996, 0.6242, 0.8502], ["O", 0.3607, 0.8426, 0.8475], ["N", 0.3903, 0.1681, 0.8412], ["O", 0.1853, 0.8316, 0.9608], ["O", 0.69, 0.1944, 0.8758], ["B", 0.945, 0.0972, 0.9442], ["O", 0.4551, 0.9778, 0.7088], ["B", 0.8063, 0.4824, 0.8966]]}, "definitions": "The barrier for holes is the channel's valence edge less the insulator's, and that for electrons is the insulator's conduction edge less the channel's. By our own rule, the glass's valence edge passes over one filled level for every 20 anions, which in oxides usually puts it 0.2 to 0.7 eV under the highest, and with nitrogen can put it further. Its conduction edge passes over up to as many empty levels that are spread over fewer than ten atoms.", "run_times": ["r²SCAN and HSE06 on the channel's crystal (4 atoms): 11 s on 16 vCPUs (Intel Xeon).", "melt, quench and vibrations of the glass with PET-MAD, 6 runs (129 atoms): 2,625 to 3,085 s each on 4 vCPUs (AMD EPYC).", "r²SCAN relaxation of the glass in the DFT code, 6 runs (129 atoms): 164 to 560 s each on 16 vCPUs (AMD EPYC, Intel Xeon).", "levels of the glass in the DFT code, once with HSE06 and twice with dielectric-dependent PBE0, 6 runs (129 atoms): 253 to 499 s each on 16 vCPUs (AMD EPYC).", "melt and quench of the insulator on the channel with PET-MAD, 10 runs (314 atoms): 795 to 2,002 s each on 16 vCPUs (AMD EPYC, Intel Xeon).", "r²SCAN relaxation of the stack in the DFT code, 10 runs (404 atoms): 683 to 1,502 s each on 16 vCPUs (AMD EPYC, Intel Xeon)."]}